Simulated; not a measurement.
{"material": "amorphous SiO₂/largely crystalline HfO₂ with an oxide layer of 75% Pb and 25% Th", "family": "dipole layers between amorphous silica and largely crystalline hafnia", "design": {"dopant": "Pb", "codopant": "Th", "share": 25}, "added_cations_1e14_per_cm2": {"Pb": 5.44, "Th": 1.81}, "method": "Learned potentials made this structure. NEP89 quenched the two films, and PET-MAD relaxed them, and then, with every mass set to 25 u, melted the middle of the stack at 5000 K, held it at 3200 K for 4.5 ps, cooled it to 1400 K in 9 ps and then to 100 K, and relaxed it. r²SCAN at 500 eV (PAW, Γ point, dipole correction) then relaxed it for up to 12 steps, towards 0.12 eV/Å. Atoms tagged 0 stayed where the potentials put them, and those tagged 2 moved as one body. The undoped stacks' and crystalline oxides' values were calculated beforehand in the DFT code, with the same PAW files. A threshold shift is the vacuum step of a blank, which is the same stack with a layer of HfO₂, less this stack's.", "check_against_measurements": "This method missed its check: for six elements, differences between mean shifts were 0.32 V off, where 0.25 was allowed and predicting no change gives 0.44. That supports a large change's direction, and not its size. The other quantities are unchecked. No measured shift was compared for Pb. No measured shift was compared for Th.", "limits": "There is no silicon channel, gate metal or fixed charge, and the layer was put at the interface by hand. The potentials have no explicit long-range electrostatics. PET-MAD's energies favour large dipoles more than r²SCAN's do, so it probably exaggerates differences between layers. The slab's free faces can set its gap. The melt's height is fixed by an assumed volume for each oxide, which the added thickness mostly repeats.", "note": "This is one small glass. Its step scatters from glass to glass by 0.6 to 1.2 V, depending on the layer, so only the mean of many is a prediction. A state's shares are as the DFT code divides it among the atoms, and another division would give other shares.", "zero_of_the_shifts": "The blank only adds HfO₂ to HfO₂, which should shift nothing, yet its vacuum step lies 0.26 ± 0.05 V from that of the stack with no layer, for an unknown cause. So the zero of these shifts is unsure by about that much, and those from the blank were mostly more negative than the measured ones.", "threshold_shift_of_all_cells_V": {"mean": -0.705, "standard_error": 0.078, "cells": 128, "mean_from_the_stack_with_no_layer": -0.44}, "r2SCAN": {"vacuum_step_hafnia_less_silica_eV": -1.268, "slab_gap_eV": 3.43, "highest_filled_state_shares": {"O": 0.75, "Si": 0.01, "Hf": 0.02, "Pb": 0.22, "Th": 0.0}, "lowest_empty_state_shares": {"O": 0.32, "Si": 0.01, "Hf": 0.01, "Pb": 0.66, "Th": 0.0}, "threshold_shift_V": 0.302, "largest_force_left_eV_per_angstrom": 0.093, "dopants": {"Pb": {"effective_coordination_number": 3.53, "oxygen_bond_angstrom": 2.354, "share_of_its_oxygens_on_Si": 0.42, "share_of_its_oxygens_on_Hf": 0.68}, "Th": {"effective_coordination_number": 5.66, "oxygen_bond_angstrom": 2.339, "share_of_its_oxygens_on_Si": 0.21, "share_of_its_oxygens_on_Hf": 0.79}}, "Si_O_Si_bridges": 43, "oxygens_on_one_Si": 10, "O_O_bonds": 0}, "HSE06_on_that_structure": {"vacuum_step_hafnia_less_silica_eV": -1.375, "slab_gap_eV": 4.218}, "structure_from_the_learned_potentials": {"cell_angstrom": [10.5, 10.5, 30.0], "elements": "O Si Si Si O O O Si O O O O O O O Si O O Si Si O O Si O O Si O O Si O Si O Si O Si O O O Si O O O O O Si Si O O O Si O O O O Si O O Si O O O O O Si O Si O Si Si Si O O O O Hf O O O Hf Hf O Hf O Hf Hf O O Hf O O O O Hf O O O O Hf Hf O O O Hf O O Hf O O O O Hf O Hf Hf O O Hf Hf Hf O O O O O O O O O Hf O O Hf Hf Hf Hf O O O O Hf O O O O Pb O O Pb O Pb O Th O O Pb Th O Pb O O O Pb", "tags": "000101011001010100111011011100010111100000010000100101010111101011000101121212111112222212121112122222221121222112121211212212111121221211222111111111111111111111", "positions_angstrom": [[7.743, 0.365, 5.801], [9.655, 6.299, 8.42], [7.18, 1.645, 6.676], [8.307, 6.435, 11.093], [1.966, 5.513, 6.003], [2.707, 4.037, 9.869], [10.245, 7.582, 7.635], [2.547, 8.91, 10.505], [2.275, 10.145, 11.497], [6.762, 8.245, 5.606], [7.498, 1.3, 8.254], [9.931, 0.572, 10.792], [8.402, 5.485, 7.769], [2.636, 7.25, 16.032], [0.429, 5.288, 8.341], [8.38, 0.559, 11.309], [3.124, 0.401, 7.027], [3.268, 7.054, 7.765], [0.738, 6.661, 11.942], [2.108, 3.922, 11.351], [6.843, 7.168, 11.26], [9.973, 4.476, 6.05], [5.152, 7.23, 11.196], [6.272, 8.975, 13.404], [5.882, 6.712, 7.594], [10.193, 3.65, 14.257], [8.435, 8.825, 14.891], [7.393, 10.179, 10.343], [1.796, 0.036, 7.897], [5.55, 1.588, 6.477], [4.544, 6.226, 8.352], [1.494, 7.682, 10.896], [3.195, 3.532, 8.444], [9.056, 6.897, 9.761], [8.814, 3.376, 11.357], [7.805, 2.091, 11.332], [8.083, 4.818, 11.141], [1.057, 1.199, 8.792], [6.973, 10.341, 8.803], [4.412, 6.795, 5.467], [4.245, 4.676, 7.97], [9.366, 8.758, 5.615], [4.045, 2.17, 8.553], [3.281, 4.154, 12.426], [7.913, 9.271, 6.196], [8.308, 4.665, 6.372], [7.144, 5.593, 5.568], [2.264, 9.379, 8.943], [1.493, 2.36, 11.308], [2.872, 6.86, 6.188], [5.365, 10.351, 8.445], [4.794, 6.228, 9.971], [7.734, 9.245, 7.844], [4.162, 8.491, 10.78], [6.051, 6.814, 5.982], [9.881, 3.053, 10.149], [7.751, 3.126, 6.346], [7.496, 9.869, 14.037], [8.374, 10.38, 12.764], [3.715, 9.162, 14.077], [9.547, 6.837, 12.153], [1.903, 3.441, 7.432], [9.554, 4.968, 14.991], [0.908, 4.65, 6.909], [0.969, 5.124, 11.45], [4.981, 8.175, 13.994], [0.64, 10.018, 6.926], [0.274, 8.526, 6.435], [4.538, 0.976, 7.595], [0.411, 1.749, 10.205], [1.712, 7.989, 5.797], [6.861, 0.553, 14.891], [9.248, 8.846, 19.046], [2.156, 5.809, 22.712], [10.106, 2.379, 20.292], [10.129, 2.314, 22.505], [6.013, 7.598, 20.841], [2.157, 9.31, 22.714], [6.905, 3.675, 19.23], [5.081, 5.912, 20.268], [9.216, 0.546, 20.356], [1.788, 5.847, 20.469], [5.407, 7.428, 15.387], [3.622, 9.308, 24.112], [6.287, 0.566, 23.01], [7.402, 2.317, 22.713], [4.874, 5.815, 22.528], [6.287, 7.563, 23.01], [1.19, 0.79, 20.856], [4.917, 0.562, 24.485], [1.388, 6.84, 13.417], [7.733, 4.066, 24.529], [0.257, 9.441, 20.193], [1.694, 5.904, 18.513], [1.078, 3.9, 20.844], [7.399, 9.315, 22.715], [3.43, 4.668, 20.22], [3.622, 2.308, 24.112], [8.879, 2.314, 24.093], [10.171, 7.564, 24.459], [7.731, 0.566, 24.528], [10.128, 5.813, 22.505], [3.621, 5.809, 24.11], [4.874, 9.314, 22.529], [6.593, 5.668, 18.769], [3.479, 4.346, 17.678], [2.474, 7.558, 24.528], [0.034, 7.624, 16.687], [2.474, 4.059, 24.528], [4.918, 7.56, 24.485], [1.042, 0.559, 22.993], [10.422, 2.288, 18.34], [2.641, 7.671, 17.98], [1.042, 4.059, 22.99], [4.944, 3.266, 18.59], [2.474, 0.558, 24.533], [1.102, 2.231, 16.792], [8.879, 5.813, 24.092], [5.973, 7.214, 17.371], [5.993, 4.128, 20.916], [10.173, 4.06, 24.461], [8.677, 3.674, 20.099], [10.17, 0.563, 24.46], [4.918, 4.062, 24.486], [3.773, 0.341, 19.794], [4.875, 2.316, 22.529], [8.775, 0.145, 17.151], [4.298, 4.422, 15.897], [4.703, 9.144, 20.346], [0.82, 7.578, 20.9], [2.157, 2.307, 22.714], [7.746, 10.459, 19.153], [1.042, 7.56, 22.99], [8.878, 9.313, 24.093], [8.846, 8.655, 16.973], [7.401, 5.814, 22.713], [7.843, 6.786, 16.613], [3.407, 7.304, 20.34], [7.732, 7.563, 24.527], [6.287, 4.064, 23.011], [10.127, 9.313, 22.505], [2.581, 2.506, 18.298], [6.942, 8.853, 17.943], [1.734, 4.152, 16.472], [7.883, 1.966, 16.231], [6.284, 10.395, 20.552], [4.749, 6.968, 12.811], [4.116, 0.594, 17.364], [9.368, 3.369, 12.882], [1.334, 8.694, 14.912], [10.112, 2.399, 15.325], [2.873, 5.2, 14.406], [1.568, 9.156, 18.731], [4.294, 6.19, 18.146], [10.066, 5.481, 17.248], [3.309, 2.345, 20.433], [4.438, 8.69, 18.244], [3.336, 0.675, 13.02], [2.199, 0.694, 16.187], [1.241, 3.799, 13.91], [7.172, 1.768, 18.588], [7.889, 6.46, 14.394]]}, "structure_after_r2SCAN": {"cell_angstrom": [10.5, 10.5, 30.0], "elements": "O Si Si Si O O O Si O O O O O O O Si O O Si Si O O Si O O Si O O Si O Si O Si O Si O O O Si O O O O O Si Si O O O Si O O O O Si O O Si O O O O O Si O Si O Si Si Si O O O O Hf O O O Hf Hf O Hf O Hf Hf O O Hf O O O O Hf O O O O Hf Hf O O O Hf O O Hf O O O O Hf O Hf Hf O O Hf Hf Hf O O O O O O O O O Hf O O Hf Hf Hf Hf O O O O Hf O O O O Pb O O Pb O Pb O Th O O Pb Th O Pb O O O Pb", "tags": "000101011001010100111011011100010111100000010000100101010111101011000101121212111112222212121112122222221121222112121211212212111121221211222111111111111111111111", "positions_angstrom": [[7.743, 0.365, 5.801], [9.655, 6.299, 8.42], [7.18, 1.645, 6.676], [8.244, 6.433, 11.025], [1.966, 5.513, 6.003], [2.683, 4.029, 9.855], [10.245, 7.582, 7.635], [2.492, 8.904, 10.504], [2.194, 10.117, 11.508], [6.762, 8.245, 5.606], [7.498, 1.3, 8.254], [9.871, 0.587, 10.791], [8.402, 5.485, 7.769], [2.492, 7.18, 15.915], [0.429, 5.288, 8.341], [8.315, 0.569, 11.287], [3.124, 0.401, 7.027], [3.268, 7.054, 7.765], [0.661, 6.64, 11.866], [2.045, 3.914, 11.324], [6.792, 7.175, 11.219], [9.973, 4.476, 6.05], [5.104, 7.24, 11.159], [6.098, 8.976, 13.268], [5.882, 6.712, 7.594], [10.099, 3.599, 14.103], [8.254, 8.718, 14.739], [7.365, 10.142, 10.337], [1.796, 0.036, 7.897], [5.55, 1.588, 6.477], [4.544, 6.226, 8.352], [1.426, 7.671, 10.84], [3.195, 3.532, 8.444], [9.021, 6.935, 9.724], [8.716, 3.368, 11.22], [7.705, 2.084, 11.217], [8.008, 4.818, 10.992], [1.057, 1.199, 8.792], [6.973, 10.341, 8.803], [4.412, 6.795, 5.467], [4.245, 4.676, 7.97], [9.366, 8.758, 5.615], [4.045, 2.17, 8.553], [3.23, 4.162, 12.382], [7.913, 9.271, 6.196], [8.308, 4.665, 6.372], [7.144, 5.593, 5.568], [2.264, 9.379, 8.943], [1.423, 2.365, 11.27], [2.872, 6.86, 6.188], [5.365, 10.351, 8.445], [4.762, 6.218, 9.959], [7.734, 9.245, 7.844], [4.109, 8.492, 10.751], [6.051, 6.814, 5.982], [9.812, 3.033, 10.045], [7.751, 3.126, 6.346], [7.33, 9.82, 13.948], [8.252, 10.428, 12.754], [3.567, 9.097, 14.017], [9.476, 6.797, 12.099], [1.903, 3.441, 7.432], [9.482, 4.926, 14.842], [0.908, 4.65, 6.909], [0.9, 5.114, 11.363], [4.847, 8.139, 13.896], [0.64, 10.018, 6.926], [0.274, 8.526, 6.435], [4.538, 0.976, 7.595], [0.357, 1.748, 10.174], [1.712, 7.989, 5.797], [6.67, 0.454, 14.85], [9.039, 8.709, 18.879], [1.891, 5.672, 22.533], [9.866, 2.243, 20.102], [9.864, 2.176, 22.326], [5.769, 7.458, 20.667], [1.892, 9.172, 22.536], [6.689, 3.538, 19.056], [4.861, 5.771, 20.098], [8.993, 0.414, 20.172], [1.546, 5.718, 20.292], [5.276, 7.365, 15.262], [3.358, 9.171, 23.933], [6.022, 0.428, 22.831], [7.137, 2.179, 22.534], [4.609, 5.677, 22.349], [6.022, 7.426, 22.832], [0.964, 0.658, 20.683], [4.652, 0.425, 24.306], [1.304, 6.813, 13.34], [7.468, 3.928, 24.35], [0.032, 9.31, 20.025], [1.504, 5.785, 18.335], [0.837, 3.763, 20.66], [7.134, 9.178, 22.536], [3.191, 4.532, 20.033], [3.357, 2.17, 23.933], [8.614, 2.176, 23.914], [9.907, 7.426, 24.281], [7.466, 0.429, 24.349], [9.863, 5.675, 22.326], [3.356, 5.671, 23.931], [4.609, 9.176, 22.35], [6.398, 5.517, 18.604], [3.274, 4.239, 17.564], [2.209, 7.42, 24.35], [-0.146, 7.492, 16.533], [2.21, 3.921, 24.349], [4.653, 7.422, 24.306], [0.778, 0.421, 22.814], [10.217, 2.158, 18.155], [2.453, 7.568, 17.858], [0.778, 3.921, 22.811], [4.732, 3.136, 18.432], [2.209, 0.421, 24.354], [0.939, 2.113, 16.63], [8.614, 5.675, 23.914], [5.8, 7.091, 17.229], [5.763, 3.986, 20.739], [9.908, 3.923, 24.282], [8.44, 3.535, 19.952], [9.905, 0.426, 24.282], [4.653, 3.925, 24.308], [3.58, 0.243, 19.634], [4.61, 2.178, 22.35], [8.626, 0.029, 16.99], [4.164, 4.378, 15.828], [4.462, 9.018, 20.18], [0.575, 7.441, 20.72], [1.892, 2.17, 22.536], [7.531, 10.324, 18.966], [0.777, 7.422, 22.812], [8.613, 9.176, 23.914], [8.674, 8.534, 16.809], [7.136, 5.676, 22.534], [7.67, 6.647, 16.473], [3.159, 7.176, 20.172], [7.468, 7.426, 24.348], [6.022, 3.927, 22.832], [9.863, 9.176, 22.326], [2.384, 2.383, 18.136], [6.758, 8.743, 17.749], [1.572, 4.036, 16.313], [7.767, 1.884, 16.109], [6.07, 10.23, 20.362], [4.654, 6.927, 12.734], [4.004, 0.532, 17.212], [9.252, 3.357, 12.743], [1.195, 8.653, 14.796], [9.993, 2.334, 15.146], [2.727, 5.166, 14.343], [1.375, 9.058, 18.59], [4.107, 6.095, 18.034], [9.857, 5.357, 17.097], [3.055, 2.216, 20.288], [4.251, 8.588, 18.096], [3.27, 0.644, 13.027], [2.083, 0.626, 15.982], [1.14, 3.731, 13.726], [6.945, 1.628, 18.387], [7.752, 6.34, 14.248]]}, "run_times": ["melt and quench of 2 cells with the learned potential PET-MAD, 64 runs (162 atoms): 2,107 to 6,017 s each on 4 vCPUs (AMD EPYC, Intel Xeon).", "r²SCAN relaxation, 128 runs (162 atoms): 150 to 1,161 s each on 16 vCPUs (AMD EPYC, Intel Xeon).", "HSE06 single point, 4 runs (162 atoms): 513 to 1,019 s each on 16 vCPUs (AMD EPYC, Intel Xeon)."]}